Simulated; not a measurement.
{"formula": "Zr2Ru3Si4", "space_group": "C2/c", "property": "plasma frequency and Fermi velocity", "method": {"name": "r²SCAN", "program": "The DFT code and BoltzTraP2 26.3.1", "known_error": "In our tests on 28 metals, its plasma frequencies missed the measured ones by 13% in the median and were mostly too high, most of all in the magnets Fe and FeSn, at 1.7 and 2.6 times the measured."}, "notes": ["BoltzTraP2 interpolated the bands from 2254 irreducible k-points. The sums over the Fermi surface are at 300 K, without spin–orbit coupling. The plasma frequency is Drude's, unscreened. All electrons are taken to have one mean free path λ, which isn't calculated. Correlations that make electrons heavier are left out."], "structure": {"cell": {"a": 18.972, "b": 5.35, "c": 13.303, "beta": 127.75}, "sites": [["Zr", "8f", 0.0736, 0.127, 0.1485], ["Zr", "8f", 0.1666, 0.3732, 0.8627], ["Ru", "8f", 0.0213, 0.3905, 0.915], ["Ru", "8f", 0.1237, 0.1396, 0.4342], ["Ru", "8f", 0.2379, 0.0897, 0.7205], ["Si", "4e", 0, 0.3699, 0.25], ["Si", "4e", 0, 0.8795, 0.25], ["Si", "8f", 0.1132, 0.3598, 0.6051], ["Si", "8f", 0.1701, 0.2443, 0.065], ["Si", "8f", 0.2356, 0.1235, 0.3961]], "relaxed_in": "r²SCAN", "starting_structure": "a calculated one from the Materials Project"}, "values": {"plasma_frequency_eV": 1.22, "rms_fermi_velocity_1e5_m_per_s": 1.68, "resistivity_times_mean_free_path_1e-16_ohm_m2": 58.2, "lowest_plasma_frequency_eV": 1.02, "highest_plasma_frequency_eV": 1.53, "resistivity_times_mean_free_path_along_best_axis_1e-16_ohm_m2": 39.9, "resistivity_times_mean_free_path_along_worst_axis_1e-16_ohm_m2": 81.5}, "ground_state": {"method": "r²SCAN", "program": "dft", "energy_above_hull_meV_per_atom": 0, "magnetic_order": "none"}, "notes_on_the_results": {"notes": ["The plasma frequency is 1.53 eV at 16° from the normal to the ab plane, 1.06 along b and 1.02 at 16° from a, with a root mean square of 1.22. On their own k-mesh, these sums have 0.30 states per eV and atom at the Fermi level.", "The resistivity times λ is 39.9 × 10⁻¹⁶ Ω m² at 17° from the normal to the ab plane, 70.3 along b and 81.5 at 17° from a, with a harmonic mean of 58.2."]}, "run_times": {"this_property": ["r²SCAN single point with band energies, 13 runs (36 atoms, 108 k-points): from 41 s (bands at 40 k-points) to 3.1 min (bands at 564 k-points) on 16 vCPUs (AMD EPYC), summing to 28 min.", "BoltzTraP2, band interpolation and Boltzmann transport, 5 runs (36 atoms, 10 bands): from 3 s (40 irreducible k-points) to 38 s (2,254 irreducible k-points) on 4 vCPUs, summing to 52 s.", "Together these used 7.6 vCPU-hours."]}}